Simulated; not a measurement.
{"formula": "LiCu3MnS4", "space_group": "P-43m", "property": "orbital make-up of the electronic states", "method": {"name": "r²SCAN, with Löwdin's projections of the states", "program": "our DFT code", "known_error": "In our tests on 61 crystals, our DFT code and VASP agreed within 0.05 eV on a centre and 1 point on a share nine times in ten, but another choice of orbitals often changes a share by 10 to 60% of itself, and typically moves a centre by 0.1 eV, or by 0.3 for an early metal's d and 0.7 for a metal's p."}, "notes": ["Our DFT code projects the states on free atoms' orbitals, made orthogonal by Löwdin's method, and our own script averages over energy, so counts and shares are approximate.", "A shell's centre is the mean energy of the middle 80% of its filled states, over all its element's atoms, and its marks are the means around their 10% and 90% points. Its count includes its share of the bonds, so a formally empty shell has one too.", "Energies are from the Fermi level, and states are counted down to −12 eV, or −17 for S 3p. A shell may have gaps between its marks, so its centre is a mean and needn't be a level. Weight in a distant band can pull a mark far out, and the centre too.", "Densities of states are of both spins, and are converged to about 5%, except beside narrow peaks and in dips. Those at the Fermi level are averaged over about 0.1 eV, so beside a steep edge they take in its tail.", "The rest of the states lies in shells that aren't named, such as most elements' outer s, or in no orbital, as between the atoms. Most metals' empty p shells aren't projected on, so their neighbours' counts and shares take in part of that weight.", "The remaining notes are on the crystal's structure and ground state.", "r²SCAN can give a metal moments that are too large, or that the real one lacks, and can choose the wrong order."], "caution": "The crystal's structure or ground state is in some doubt; see the notes after the results.", "structure": {"cell": {"a": 5.429}, "sites": [["Li", "1a", 0, 0, 0], ["Cu", "3c", 0, 0.5, 0.5], ["Mn", "1b", 0.5, 0.5, 0.5], ["S", "4e", 0.2591, 0.2591, 0.2591]], "relaxed_in": "r²SCAN", "starting_structure": "a calculated one from the Open Quantum Materials Database"}, "values": {"filled_shells": {"Cu 3d": {"electrons_per_atom": 9.6, "centre_eV": -2.44, "lower_mark_eV": -4.3, "upper_mark_eV": -1.1}, "Mn 3d": {"electrons_per_atom": 5.5, "centre_eV": -2.96, "lower_mark_eV": -5.2, "upper_mark_eV": -0.7}, "S 3p": {"electrons_per_atom": 4.9, "centre_eV": -3.83, "lower_mark_eV": -5.6, "upper_mark_eV": -0.8}}, "states_at_the_fermi_level_per_eV_per_atom": 0.43, "mean_states_per_eV_per_atom_in_ranges_from_the_fermi_level": {"−1.5 to 0 eV": 0.73, "−0.3 to 0 eV": 0.5, "0 to 0.3 eV": 0.46, "0 to 1.5 eV": 0.15}, "shares_at_the_fermi_level_percent": {"S 3p": 48, "Cu 3d": 26, "Mn 3d": 20, "the rest": 6}, "states_at_the_fermi_level_per_eV_per_atom_of_its_element": {"Cu 3d": 0.34, "Mn 3d": 0.76, "S 3p": 0.47}}, "ground_state": {"method": "r²SCAN", "program": "our DFT code", "energy_above_hull_meV_per_atom": 33, "magnetic_order": "ferromagnetic"}, "notes_on_the_results": {"notes": ["Within 1.5 eV of the Fermi level the density of states, per eV and atom and averaged over about 0.1 eV, is highest (0.99) at −0.60 eV. It stays above half of that from −2.78 to −0.12 eV, which reaches beyond those 1.5 eV. Within 1.5 eV of the Fermi level it is lowest (0.000) at +1.30 eV.", "The remaining notes are on the crystal's structure and ground state.", "The Mn ions lie on a symmetry axis and, by a rough count from the net moment, may have their d level partly filled. Uniform strains that split it led to no clearly lower state, but no run started from a Jahn–Teller distortion that alternates from ion to ion. So r²SCAN could have missed a gap that needs such a distortion, or an order of the orbitals or charges."]}, "run_times": {"this_property": ["Our DFT code, r²SCAN single point with density of states (9 atoms, 7×7×7 k-mesh, 12×12×12 k-mesh for the density of states, spin-polarised): 34 s on 16 vCPUs (Intel Xeon)."]}}